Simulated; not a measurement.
{"formula": "CsAgSiF6", "space_group": "P312", "property": "band gap under pressure", "method": {"name": "r²SCAN, from cells of slightly less and more volume with the shape and atoms relaxed, at 0 K", "program": "dft", "known_error": "In our tests of r²SCAN on nine mostly stiff crystals without moments, the gap's dE/d ln V was on average 1.0 eV from the measured one and its dE/dP 7 meV per GPa, though a soft crystal's error per GPa can be many times that."}, "notes": ["The remaining notes are on the crystal's structure and ground state.", "r²SCAN puts Cu's and Ag's filled d levels too high, so such a compound's gap is typically 1 to 2 eV too narrow, and can close."], "caution": "Some of these results are doubtful; see the notes after them.", "values": {"gap_slope_with_pressure_meV_per_GPa": 11.0, "gap_slope_with_log_volume_eV": -0.25, "least_direct_gap_slope_with_log_volume_eV": -0.25, "hydrostatic_bulk_modulus_GPa": 22.8}, "structure": {"cell": {"a": 5.805, "c": 5.875}, "sites": [["Cs", "1a", 0, 0, 0], ["Ag", "1d", "1/3", "2/3", 0.5], ["Si", "1f", "2/3", "1/3", 0.5], ["F", "6l", 0.4298, 0.0923, 0.6669]], "relaxed_in": "r²SCAN", "starting_structure": "a calculated one from the Alexandria database"}, "ground_state": {"method": "r²SCAN", "program": "dft", "energy_above_hull_meV_per_atom": 27, "band_gap_eV": 3.93, "magnetic_order": "none"}, "notes_on_the_results": {"notes": ["With 2% less and more volume (steps of 0.02 in ln V), and the shape and atoms relaxed, the pressure changes by +0.48 and −0.43 GPa, which is a bulk modulus of 22.8 GPa. Each 1% of volume changes a by 0.13% and c by 0.74%.", "The r²SCAN gap changes by +5 meV when squeezed and by −5 meV when stretched, so dE/d ln V is −0.25 eV and dE/dP is 11.0 meV per GPa.", "The gap stays direct, so the least direct gap has nearly the same slope.", "Its elastic constants didn't settle whether the structure is mechanically stable, and these results are for it with its symmetry kept.", "A slope of under 1 eV in the volume is within the method's error, so even its sign is unsure.", "The remaining notes are on the crystal's structure and ground state.", "The crystal's relaxation began in space group C2 with 9 atoms in the primitive cell, and ended within 0.03 Å of the higher symmetry of space group P312."]}, "run_times": {"this_property": ["r²SCAN relaxation in a fixed cell, 9 runs (9 atoms, 240 k-points): from 6 s (3 steps) to 42 s (6 steps) on 16 vCPUs, summing to 3.1 min.", "r²SCAN single point with band energies, 3 runs (9 atoms, 60 k-points, bands at 82 k-points): 11 to 44 s each on 4 vCPUs, summing to 74 s.", "Together these used 55 vCPU-minutes."]}}